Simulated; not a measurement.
{"formula": "LiEuPS4", "space_group": "I4_1/acd", "property": "magnetic ordering temperature, exchange couplings and magnons", "method": {"name": "r²SCAN+U (U = 5.4 eV on Eu) linear response, with a classical Monte Carlo", "program": "The DFT code and UppASD 6.0.2", "known_error": "It gave 0.5 to 2.9 times the measured one, and came within a quarter for none."}, "notes": ["These values belong to the calculated collinear order, which may well not be the real one, and another order would have others.", "The spins are turned slightly, with all the electrons free to relax, and the energy is mapped on E = −Σ J e·e over pairs of unit vectors, so a positive J favours parallel spins.", "The model leaves out anisotropy, which can hold a collinear order against a small gain.", "The Curie–Weiss temperature is much rougher than an ordering temperature, and can have the wrong sign where couplings compete.", "A coupling's neighbours are the number of such pairs that an atom of its first site has, on average.", "With the same couplings, quantum spins S would have mean-field and Curie–Weiss temperatures (S + 1)/S times as large as these classical ones.", "The model leaves out the spins' dipolar energy, which matters where they order at a few kelvin.", "With a U the couplings and magnons may still be too strong. Classical spins order too low, which can hide that in the temperature.", "An element's sites are numbered as they come in the structure.", "The remaining notes are on the crystal's structure and ground state.", "r²SCAN can make the volume of a compound of divalent Eu 5% too small.", "r²SCAN puts europium's filled 4f states too high, so the real gap may be much wider than r²SCAN's.", "r²SCAN can choose the wrong magnetic order, or give one to a crystal that really has none."], "caution": "Some of these results are doubtful; see the notes after them.", "structure": {"origin_choice": 2, "cell": {"a": 11.451, "c": 19.928}, "sites": [["Li", "16e", 0.2168, 0, 0.25], ["Eu", "8a", 0, 0.25, 0.375], ["Eu", "8b", 0, 0.25, 0.125], ["P", "16e", 0.4658, 0, 0.25], ["S", "32g", 0.0669, 0.0027, 0.3347], ["S", "32g", 0.101, 0.1162, 0.5025]], "relaxed_in": "r²SCAN", "starting_structure": "a measured one from the Crystallography Open Database"}, "values": {"curie_temperature_K": null, "mean_field_temperature_K": null, "curie_weiss_temperature_K": -0.91, "model_keeps_the_order": false, "magnon_bandwidth_meV": null, "mean_spins_with_what_they_induce_μB": {"Eu1": 7.0, "Eu2": 7.0}, "chief_couplings": [{"pair": "Eu1–Eu2", "distance_Å": 4.98, "neighbours": 2, "J_meV": 0.02}, {"pair": "Eu1–Eu2", "distance_Å": 5.73, "neighbours": 4, "J_meV": -0.05}, {"pair": "Eu1–Eu1", "distance_Å": 7.59, "neighbours": 8, "J_meV": -0.01}, {"pair": "Eu2–Eu2", "distance_Å": 7.59, "neighbours": 8, "J_meV": -0.01}]}, "ground_state": {"method": "r²SCAN", "program": "dft", "energy_above_hull_meV_per_atom": 0, "magnetic_order": "ferromagnetic", "kind_of_order_is_decided_in_this_method": false}, "notes_on_the_results": {"notes": ["Europium's couplings are weak, so they can be sensitive to the PAW data, to the U, and to the orbitals on which that acts, which here are orthogonalised pseudo-atomic ones.", "In this calculation it is an insulator.", "All of one atom's couplings add up to: Eu1 −0.24, Eu2 −0.23 meV. The model fades them out between 7 and 14 Å, and each sum is of the faded ones, though the chief couplings are given whole.", "Cooled in UppASD, the model ends in another collinear order, 0.28 meV per spin below this order. In that state the Eu1–Eu2 pairs at 5.73 Å that are parallel in this order have a mean cosine of −1.00, and the Eu1–Eu1 pairs at 7.59 Å that are parallel in this order have a mean cosine of −1.00.", "In a classical Monte Carlo (UppASD) the cooled state orders at 0.96 K, against 1.3 K in mean field. Since that state isn't the collinear order that was calculated, neither of its temperatures is given as a value. Couplings from small turns may not hold so far from the calculated order, so they suggest only that turning some spins would lower it.", "The response is on a k-mesh of 16 points, with a smearing of 0.05 eV.", "The remaining notes are on the crystal's structure and ground state.", "The magnetic order is undecided, since the lowest states are too close to rank with confidence."]}, "run_times": {"this_property": ["r²SCAN+U single point (56 atoms, 16 k-points, spin-polarised, light settings): 24 s on 16 vCPUs (Intel Xeon).", "r²SCAN+U single point with exchange couplings (56 atoms, 16 k-points, spin-polarised): 12 min on 16 vCPUs (Intel Xeon).", "UppASD, classical Heisenberg Monte Carlo temperature scan with the model's ground state (8 spins and 320 couplings per cell, supercells of some thousands of spins): 1.8 min on 2 vCPUs (AMD EPYC).", "Together these used 3.4 vCPU-hours."]}}